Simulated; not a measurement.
{"material": "Cu(111) on WSi₂(001) (molybdenum disilicide structure)", "family": "metal films on silicides and a germanide", "design": {"metal": "Cu(111)", "substrate": "WSi2(001)"}, "interface": "Cu(111) on WSi₂(001) (molybdenum disilicide structure)", "metal_structure": "fcc", "model": "A clean film on a clean face, at 0 K. It is strained to a common cell with at least six of its atoms to a layer, and never to a smaller one or a multiple of that, even where the two lattices match, so it usually meets the face at many different sites. The work of adhesion is the work to part them, or twice the metal's surface energy if that is less. The contact angle follows from it by the Young–Dupré equation.", "method": "r²SCAN+rVV10 with PAW at 450 eV, in the DFT code. The learned potential PET-MAD searched for the face's reconstruction and the film's placing, and DFT relaxed the lowest that it found, with the ceramic's lower half held and the film's outer layers rigid. There is no dipole correction. Each material's crystal and surface energy, and an insulator's band edges, were calculated once beforehand, and aren't among this design's timed runs.", "check_against_measurements": {"summary": "No measurement of wetting was found for these crystals, so the values are unchecked. On insulating oxides and halides, the same method's changes were 0.73 J/m² off, against 0.84 for predicting none.", "properties": {}}, "work_of_adhesion_J_per_m2": 3.34, "work_to_part_J_per_m2": 3.34, "work_to_part_before_sides_relax_J_per_m2": 3.56, "work_to_part_by_PET_MAD_J_per_m2": 2.55, "given_back_as_sides_relax_J_per_m2": {"film": 0.18, "ceramic": 0.03}, "contact_angle_degrees": 37, "metal_surface_energy_J_per_m2": 1.85, "ceramic_surface_energy_mean_of_both_faces_J_per_m2": 2.97, "first_layer_above_highest_ceramic_atom_angstrom": 1.87, "first_layer_to_nearest_ceramic_atom": {"Cu–Si": {"least_angstrom": 2.23, "mean_angstrom": 2.34, "film_atoms": 15, "film_atoms_near_the_least": 15, "near_means_within_angstrom": 0.35}, "Cu–W": {"least_angstrom": 3.0, "mean_angstrom": 3.36, "film_atoms": 15, "film_atoms_near_the_least": 9, "near_means_within_angstrom": 0.35}}, "in_the_top_angstrom_of_a_cell_of_the_bare_face": "1 Si", "area_angstrom2": 82.2, "film_principal_strains": [0.0184, -0.02], "angle_as_laid_between_film_shortest_in_plane_bond_and_face_shortest_repeat_degrees": 0.0, "k_mesh": [3, 3, 1], "crystals": ["WSi₂ is indexed in I4/mmm, with a = 3.205 Å, c = 7.796 Å, as DFT relaxed it. It started from the Crystallography Open Database's entry 1532195, which PET-MAD relaxed first."], "structure_relaxed_by_PET_MAD": {"cell_angstrom": [[6.411, 6.411, 0.0], [-6.411, 6.411, 0.0], [0.0, 0.0, 29.435]], "elements": ["Si", "Si", "Si", "Si", "Si", "Si", "Si", "Si", "W", "W", "W", "W", "W", "W", "W", "W", "Si", "Si", "Si", "Si", "Si", "Si", "Si", "Si", "Si", "Si", "Si", "Si", "Si", "Si", "Si", "Si", "W", "W", "W", "W", "W", "W", "W", "W", "Si", "Si", "Si", "Si", "Si", "Si", "Si", "Si", "Si", "Si", "Si", "Si", "Si", "Si", "Si", "Si", "W", "W", "W", "W", "W", "W", "W", "W", "Si", "Si", "Si", "Si", "Si", "Si", "Si", "Si", "Cu", "Cu", "Cu", "Cu", "Cu", "Cu", "Cu", "Cu", "Cu", "Cu", "Cu", "Cu", "Cu", "Cu", "Cu", "Cu", "Cu", "Cu", "Cu", "Cu", "Cu", "Cu", "Cu", "Cu", "Cu", "Cu", "Cu", "Cu", "Cu", "Cu", "Cu", "Cu", "Cu", "Cu", "Cu", "Cu", "Cu", "Cu", "Cu", "Cu", "Cu", "Cu", "Cu", "Cu", "Cu", "Cu", "Cu", "Cu", "Cu", "Cu", "Cu", "Cu", "Cu", "Cu", "Cu", "Cu", "Cu", "Cu", "Cu", "Cu"], "positions_angstrom": [[-1.603, 4.808, 5.5], [-1.603, 8.013, 5.5], [1.602, 1.603, 5.5], [1.602, 4.808, 5.5], [1.602, 8.013, 5.5], [1.602, 11.219, 5.5], [4.808, 4.808, 5.5], [4.808, 8.013, 5.5], [-3.206, 3.206, 6.761], [-3.206, 6.411, 6.761], [-0.0, 0.0, 6.761], [-0.0, 3.206, 6.761], [-0.0, 6.411, 6.761], [-0.0, 9.616, 6.761], [3.205, 3.206, 6.761], [3.205, 6.411, 6.761], [-1.603, 4.808, 8.028], [-1.603, 8.014, 8.028], [1.603, 1.603, 8.028], [1.603, 4.808, 8.028], [1.603, 8.014, 8.028], [-4.808, 4.808, 8.028], [4.808, 4.808, 8.028], [-1.603, 1.603, 8.028], [-3.205, 3.206, 9.328], [-3.205, 6.411, 9.328], [-0.0, 0.0, 9.328], [0.0, 3.206, 9.328], [-0.0, 6.411, 9.328], [-0.0, 9.616, 9.328], [3.205, 3.206, 9.328], [3.205, 6.411, 9.328], [-1.603, 4.808, 10.631], [-1.603, 8.014, 10.631], [1.603, 1.603, 10.631], [1.603, 4.808, 10.631], [1.603, 8.014, 10.631], [-4.808, 4.808, 10.631], [4.808, 4.808, 10.631], [-1.603, 1.603, 10.631], [-3.204, 3.212, 11.932], [-3.208, 6.411, 11.917], [-0.001, 0.0, 11.928], [0.003, 3.213, 11.931], [0.007, 6.411, 11.916], [0.003, 9.609, 11.931], [3.206, 3.199, 11.931], [3.211, 6.411, 11.928], [-1.601, 4.816, 13.242], [-1.601, 8.005, 13.243], [1.588, 1.608, 13.246], [1.624, 4.802, 13.247], [1.623, 8.018, 13.246], [-4.824, 4.801, 13.247], [4.812, 4.793, 13.245], [-1.599, 1.616, 13.245], [3.205, 9.64, 14.529], [-3.236, 6.411, 14.472], [6.394, 6.411, 14.52], [0.003, 3.232, 14.528], [0.03, 6.411, 14.466], [0.002, 9.591, 14.532], [3.205, 3.182, 14.532], [3.226, 6.411, 14.516], [-1.598, 4.945, 15.794], [-1.599, 7.873, 15.793], [1.568, 1.593, 15.801], [1.642, 4.829, 15.803], [1.642, 7.992, 15.802], [1.572, 11.228, 15.801], [4.811, 4.754, 15.773], [4.813, 8.071, 15.776], [4.836, 10.66, 17.939], [3.484, 8.553, 17.649], [8.616, 12.832, 17.573], [7.334, 10.696, 17.9], [3.586, 12.843, 17.472], [2.336, 10.696, 17.891], [0.946, 8.574, 17.898], [6.089, 12.845, 17.459], [2.312, 14.981, 17.89], [1.053, 12.831, 17.565], [-0.201, 10.704, 17.603], [4.835, 15.062, 17.915], [6.182, 8.554, 17.63], [-1.579, 12.824, 17.516], [3.454, 17.115, 17.624], [6.112, 11.353, 19.889], [4.836, 9.156, 19.821], [3.554, 7.037, 19.737], [8.7, 11.344, 19.816], [4.835, 13.453, 19.761], [3.556, 11.354, 19.887], [2.304, 9.185, 19.864], [7.388, 13.439, 19.788], [3.54, 15.634, 19.887], [2.28, 13.439, 19.786], [0.968, 11.343, 19.808], [6.126, 15.634, 19.888], [0.954, 15.593, 19.862], [-0.295, 13.449, 19.733], [-1.575, 11.332, 19.7], [7.399, 12.003, 21.879], [6.117, 9.866, 21.879], [4.835, 7.729, 21.879], [3.553, 5.592, 21.879], [6.117, 14.14, 21.879], [4.835, 12.003, 21.879], [3.553, 9.866, 21.879], [2.271, 7.729, 21.879], [4.835, 16.277, 21.879], [3.553, 14.14, 21.879], [2.271, 12.003, 21.879], [0.988, 9.866, 21.879], [2.271, 16.277, 21.879], [0.988, 14.14, 21.879], [-0.294, 12.003, 21.879], [4.835, 10.578, 23.935], [3.553, 8.441, 23.935], [8.682, 12.715, 23.935], [7.399, 10.578, 23.935], [3.553, 12.715, 23.935], [2.271, 10.578, 23.935], [0.988, 8.441, 23.935], [6.117, 12.715, 23.935], [2.271, 14.852, 23.935], [0.988, 12.715, 23.935], [-0.294, 10.578, 23.935], [4.835, 14.852, 23.935], [6.117, 8.441, 23.935], [-1.576, 12.715, 23.935], [3.553, 16.989, 23.935]]}, "structure_relaxed_by_DFT": {"cell_angstrom": [[6.411, 6.411, 0.0], [-6.411, 6.411, 0.0], [0.0, 0.0, 29.435]], "elements": ["Si", "Si", "Si", "Si", "Si", "Si", "Si", "Si", "W", "W", "W", "W", "W", "W", "W", "W", "Si", "Si", "Si", "Si", "Si", "Si", "Si", "Si", "Si", "Si", "Si", "Si", "Si", "Si", "Si", "Si", "W", "W", "W", "W", "W", "W", "W", "W", "Si", "Si", "Si", "Si", "Si", "Si", "Si", "Si", "Si", "Si", "Si", "Si", "Si", "Si", "Si", "Si", "W", "W", "W", "W", "W", "W", "W", "W", "Si", "Si", "Si", "Si", "Si", "Si", "Si", "Si", "Cu", "Cu", "Cu", "Cu", "Cu", "Cu", "Cu", "Cu", "Cu", "Cu", "Cu", "Cu", "Cu", "Cu", "Cu", "Cu", "Cu", "Cu", "Cu", "Cu", "Cu", "Cu", "Cu", "Cu", "Cu", "Cu", "Cu", "Cu", "Cu", "Cu", "Cu", "Cu", "Cu", "Cu", "Cu", "Cu", "Cu", "Cu", "Cu", "Cu", "Cu", "Cu", "Cu", "Cu", "Cu", "Cu", "Cu", "Cu", "Cu", "Cu", "Cu", "Cu", "Cu", "Cu", "Cu", "Cu", "Cu", "Cu", "Cu", "Cu"], "positions_angstrom": [[-1.603, 4.808, 5.5], [-1.603, 8.013, 5.5], [1.602, 1.603, 5.5], [1.602, 4.808, 5.5], [1.602, 8.013, 5.5], [1.602, 11.219, 5.5], [4.808, 4.808, 5.5], [4.808, 8.013, 5.5], [-3.206, 3.206, 6.761], [-3.206, 6.411, 6.761], [-0.0, 0.0, 6.761], [-0.0, 3.206, 6.761], [-0.0, 6.411, 6.761], [-0.0, 9.616, 6.761], [3.205, 3.206, 6.761], [3.205, 6.411, 6.761], [-1.603, 4.808, 8.028], [-1.603, 8.014, 8.028], [1.603, 1.603, 8.028], [1.603, 4.808, 8.028], [1.603, 8.014, 8.028], [-4.808, 4.808, 8.028], [4.808, 4.808, 8.028], [-1.603, 1.603, 8.028], [-3.205, 3.206, 9.328], [-3.205, 6.411, 9.328], [0.0, 0.0, 9.328], [0.0, 3.206, 9.328], [0.0, 6.411, 9.328], [0.0, 9.616, 9.328], [3.205, 3.206, 9.328], [3.205, 6.411, 9.328], [-1.603, 4.808, 10.631], [-1.603, 8.014, 10.631], [1.603, 1.603, 10.631], [1.603, 4.808, 10.631], [1.603, 8.014, 10.631], [-4.808, 4.808, 10.631], [4.808, 4.808, 10.631], [-1.603, 1.603, 10.631], [-3.205, 3.213, 11.93], [-3.211, 6.411, 11.918], [-0.005, -0.0, 11.93], [-0.001, 3.214, 11.93], [0.004, 6.411, 11.917], [-0.001, 9.608, 11.931], [3.206, 3.198, 11.931], [3.21, 6.411, 11.93], [-1.605, 4.82, 13.232], [-1.604, 8.003, 13.234], [1.577, 1.61, 13.236], [1.629, 4.803, 13.236], [1.629, 8.019, 13.236], [-4.835, 4.801, 13.236], [4.809, 4.79, 13.244], [-1.602, 1.62, 13.241], [3.206, 9.647, 14.534], [-3.242, 6.41, 14.482], [6.388, 6.411, 14.539], [-0.001, 3.24, 14.534], [0.033, 6.41, 14.476], [-0.001, 9.583, 14.542], [3.205, 3.175, 14.542], [3.232, 6.411, 14.538], [-1.603, 4.969, 15.773], [-1.603, 7.848, 15.774], [1.554, 1.608, 15.768], [1.642, 4.819, 15.772], [1.648, 8.004, 15.77], [1.561, 11.217, 15.77], [4.811, 4.725, 15.755], [4.811, 8.103, 15.751], [4.834, 10.606, 17.866], [3.45, 8.543, 17.588], [8.613, 12.836, 17.518], [7.309, 10.68, 17.829], [3.588, 12.843, 17.474], [2.357, 10.685, 17.818], [0.913, 8.598, 17.821], [6.079, 12.845, 17.459], [2.341, 15.001, 17.81], [1.047, 12.835, 17.51], [-0.189, 10.729, 17.571], [4.833, 15.116, 17.845], [6.202, 8.542, 17.579], [-1.584, 12.833, 17.437], [3.428, 17.138, 17.578], [6.103, 11.356, 19.803], [4.834, 9.142, 19.749], [3.555, 7.028, 19.669], [8.682, 11.339, 19.739], [4.834, 13.47, 19.68], [3.563, 11.355, 19.801], [2.299, 9.18, 19.784], [7.386, 13.445, 19.703], [3.536, 15.635, 19.819], [2.279, 13.443, 19.702], [0.983, 11.338, 19.732], [6.126, 15.636, 19.822], [0.957, 15.587, 19.782], [-0.3, 13.437, 19.667], [-1.579, 11.323, 19.626], [7.399, 11.996, 21.794], [6.117, 9.859, 21.794], [4.835, 7.722, 21.794], [3.553, 5.586, 21.794], [6.117, 14.133, 21.794], [4.835, 11.996, 21.794], [3.553, 9.859, 21.794], [2.27, 7.722, 21.794], [4.835, 16.27, 21.794], [3.553, 14.133, 21.794], [2.27, 11.996, 21.794], [0.988, 9.859, 21.794], [2.27, 16.27, 21.794], [0.988, 14.133, 21.794], [-0.294, 11.996, 21.794], [4.835, 10.572, 23.85], [3.553, 8.435, 23.85], [8.681, 12.709, 23.85], [7.399, 10.572, 23.85], [3.553, 12.709, 23.85], [2.27, 10.572, 23.85], [0.988, 8.435, 23.85], [6.117, 12.709, 23.85], [2.27, 14.846, 23.85], [0.988, 12.709, 23.85], [-0.294, 10.572, 23.85], [4.835, 14.846, 23.85], [6.117, 8.435, 23.85], [-1.576, 12.709, 23.85], [3.553, 16.983, 23.85]]}, "run_times": ["search of a film's placings with PET-MAD (132 atoms): 123 s on 16 vCPUs (AMD EPYC).", "r²SCAN+rVV10 relaxation of a slab, 5 runs (60 to 132 atoms): 45 to 243 s each on 16 vCPUs (AMD EPYC)."]}